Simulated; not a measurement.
{"formula": "Mg2Al2Te2Se3", "space_group": "P-3m1", "property": "effective masses", "method": {"name": "r²SCAN+rVV10 without spin–orbit coupling or phonons, as the bare bands' conductivity masses, averaged over each edge's carriers at 300 K", "program": "The DFT code and BoltzTraP2 26.3.1", "known_error": "In our tests against HSE06 with spin–orbit coupling, r²SCAN's mean masses were 8% off for the electrons of 12 semiconductors and 13% off for the holes of nine, which were mostly too light."}, "notes": ["A carrier's mass is the harmonic mean over directions.", "The distance to the next band is the least at one k-point, among the states within 0.1 eV of the edge.", "Spin–orbit coupling on its heavy atoms can change the masses markedly.", "Spin–orbit coupling splits a degenerate valence top, and can make the holes' density-of-states mass lighter.", "Values are capped at 50 mₑ. A heavier mass is only rough, and the interpolation's noise can make it far too light.", "The remaining notes are on the crystal's structure and ground state.", "The gap in r²SCAN+rVV10 is typically 20 to 30% too narrow, by our tests.", "With spin–orbit coupling a gap in r²SCAN+rVV10 is usually too narrow, so it needn't be nearer the real one than the gap without."], "values": {"electron_mass_mₑ": 0.36, "electron_masses_by_direction_mₑ": {"in the ab plane": 0.27, "along c": 1.0}, "electron_density_of_states_mass_mₑ": 0.94, "effective_density_of_conduction_states_at_300_K_per_cm3": 2.3e+19, "conduction_bottom_at": "M", "distance_to_the_next_conduction_band_eV": 0.12, "hole_mass_mₑ": 1.8, "hole_masses_by_direction_mₑ": {"in the ab plane": 1.2, "along c": "over 50"}, "hole_density_of_states_mass_mₑ": 5.1, "effective_density_of_valence_states_at_300_K_per_cm3": 2.9e+20, "valence_top_at": "Γ", "distance_to_the_next_valence_band_eV": 0.0}, "structure": {"cell": {"a": 4.038, "c": 16.566}, "sites": [["Mg", "2d", "1/3", "2/3", 0.0943], ["Al", "2d", "1/3", "2/3", 0.6854], ["Te", "2d", "1/3", "2/3", 0.3907], ["Se", "1a", 0, 0, 0], ["Se", "2d", "1/3", "2/3", 0.8241]], "relaxed_in": "r²SCAN+rVV10", "starting_structure": "a calculated one, made by putting other elements into a structure from the Materials Project or the Crystallography Open Database and relaxing it with the learned potential PET-OMat"}, "ground_state": {"method": "r²SCAN+rVV10", "program": "dft", "energy_above_hull_meV_per_atom": 3, "magnetic_order": "none"}, "notes_on_the_results": {"notes": ["Holes, whose edge lies at Γ: 1.23 mₑ in the ab plane and 54 along c, with a harmonic mean of 1.83. Their density-of-states mass, with all bands and valleys, is 5.10 mₑ. Two bands meet at the edge."]}, "run_times": {"this_property": ["r²SCAN+rVV10 single point with band energies, 3 runs (9 atoms, 72 k-points): from 10 s (bands at 1 k-point) to 15 s (bands at 57 k-points) on 4 vCPUs (AMD EPYC), summing to 36 s.", "r²SCAN+rVV10 single point with band energies, 4 runs (9 atoms, 72 k-points): from 9 s (bands at 146 k-points) to 11 s (bands at 320 k-points) on 16 vCPUs (AMD EPYC), summing to 41 s.", "BoltzTraP2, band interpolation and Boltzmann transport (9 atoms, 9 bands, 451 irreducible k-points): 51 s on 4 vCPUs (AMD EPYC).", "Together these used 17 vCPU-minutes."]}}